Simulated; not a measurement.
{"formula": "Y2Ni4SnGe3", "space_group": "P-4m2", "property": "Mössbauer parameters", "of": {"nucleus": "119Sn"}, "method": {"name": "r²SCAN", "program": "dft", "known_error": "In our tests its isomer shifts missed 27 measured ones by 0.12 mm/s on average, and its splittings were typically a quarter off, and too large for tin(II)."}, "notes": ["The parameters are for atoms at rest. Velocities are for the γ ray of 23.87 keV. The splitting has the sign of eQVzz, for the excited level's tabulated quadrupole moment Q of −132 mb (Stone, IAEA, INDC(NDS)-0833, 2021).", "The isomer shift is against CaSnO₃ or SnO₂, from the density at the nucleus by a straight line that is fitted to the measured shifts of 27 sites. How well it ranks similar crystals hasn't been tested.", "Spin–orbit coupling is left out, which can move the gradients at and beside Sn. In our tests it moved some heavy elements' by next to nothing, and Bi's in Bi₂Se₃ by over half."], "values": {"sites": {"Sn": {"isomer_shift_mm_per_s": 1.58, "quadrupole_splitting_mm_per_s": 1.24, "Vzz_1e21_V_per_m2": -15.0, "asymmetry": 0, "Vzz_axis": "along c"}}}, "structure": {"cell": {"a": 4.09, "c": 9.888}, "sites": [["Y", "2g", 0, 0.5, 0.2357], ["Ni", "1a", 0, 0, 0], ["Ni", "1b", 0.5, 0.5, 0], ["Ni", "2g", 0, 0.5, 0.6416], ["Sn", "1c", 0.5, 0.5, 0.5], ["Ge", "1d", 0, 0, 0.5], ["Ge", "2g", 0, 0.5, 0.8762]], "relaxed_in": "r²SCAN", "starting_structure": "a calculated one from the Alexandria database"}, "ground_state": {"method": "r²SCAN", "program": "dft", "energy_above_hull_meV_per_atom": 24, "magnetic_order": "none"}, "notes_on_the_results": {"notes": ["By Löwdin's projections, Sn's valence shell holds 1.32 s and 2.92 p electrons, of which the p orbital along the axis of Vzz holds 1.15 electrons, and the two across it 0.89 each on average. These counts move charge from anions to cations, so they compare only between sites with like neighbours, and to about 0.03 electron. In our tests such counts followed large changes of a gradient, but not always those of about 10%. In a few test crystals an s electron was worth about +3.6 mm/s of shift, and a p electron −0.4."]}, "run_times": {"this_property": ["r²SCAN single point with electric field gradients (10 atoms, 2,352 k-points): 35 s on 16 vCPUs (AMD EPYC).", "r²SCAN single point with electric field gradients (10 atoms, 1,152 k-points): 83 s on 4 vCPUs (AMD EPYC).", "r²SCAN single point (10 atoms, 576 k-points): 70 s on 4 vCPUs (AMD EPYC).", "Together these used 20 vCPU-minutes."]}}